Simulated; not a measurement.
{"formula": "TaN", "space_group": "I4_1md", "property": "Seebeck coefficient against doping and temperature", "of": {"carriers": "holes"}, "method": {"name": "Boltzmann equation at a constant relaxation time, on HSE06's bands with spin–orbit coupling, as our own script fitted them to its levels and r²SCAN's", "program": "The DFT code and BoltzTraP2 26.3.1", "known_error": "In our tests on 16 doped crystals with gaps under 1 eV in r²SCAN, it missed 66 measured coefficients by 20 μV/K in the median, and nine in ten by under 70."}, "notes": ["BoltzTraP2 interpolated the bands from 626 k-points that symmetry leaves distinct, and misses further points near the edges by about 1 meV.", "Each mass is that of one parabolic band with as many holes and the same conductivity or Seebeck coefficient. Those are of the holes alone, and count the undoped crystal's own among them.", "The values without an axis are for grains of all orientations side by side.", "While one sign of carrier conducts, the coefficient depends on how the relaxation time changes with energy, and not on its length. The second set of values has scattering in proportion to the density of states, which in doped crystals missed measurements by more, nearly always falling short, and sometimes had the wrong sign.", "Doping only moves the Fermi level in the static crystal's bands, which is crude at 10²¹ per cm³. Phonon drag and polarons are left out, and whether the crystal can be so doped or so heated isn't calculated.", "The remaining notes are on the crystal's structure and ground state.", "With spin–orbit coupling a gap in r²SCAN is usually too narrow, so it needn't be nearer the real one than the gap without."], "caution": "Some of these results are doubtful; see the notes after them.", "values": {"net_doping_per_cm3": [1e+18, 1e+19, 1e+20, 1e+21], "seebeck_coefficient_microvolt_per_K": {"300 K": [325, 147, 43, null], "600 K": [421, 231, 89, null], "900 K": [362, 290, 135, null]}, "seebeck_coefficient_with_scattering_by_density_of_states_microvolt_per_K": {"300 K": [271, 102, 15, null], "600 K": [361, 173, 34, null], "900 K": [385, 221, 58, null]}, "seebeck_coefficient_by_axis_microvolt_per_K": {"a": {"300 K": [324, 146, 42, null], "600 K": [420, 230, 88, null], "900 K": [373, 289, 133, null]}, "c": {"300 K": [329, 150, 45, null], "600 K": [426, 236, 94, null], "900 K": [320, 296, 142, null]}}, "conductivity_over_relaxation_time_1e18_per_ohm_m_s": {"300 K": [0.17, 1.6, 13, null], "600 K": [0.15, 1.5, 12, null], "900 K": [0.19, 1.3, 11, null]}, "conductivity_over_relaxation_time_by_axis_1e18_per_ohm_m_s": {"a": {"300 K": [0.2, 1.9, 15, null], "600 K": [0.18, 1.8, 14, null], "900 K": [0.22, 1.6, 14, null]}, "c": {"300 K": [0.094, 0.91, 7.8, null], "600 K": [0.088, 0.86, 7.6, null], "900 K": [0.12, 0.81, 7.2, null]}}, "undoped_seebeck_coefficient_microvolt_per_K": {"600 K": 245, "900 K": 155}, "undoped_seebeck_coefficient_with_scattering_by_density_of_states_microvolt_per_K": {"600 K": 613, "900 K": 418}, "undoped_seebeck_coefficient_by_axis_microvolt_per_K": {"a": {"600 K": 306, "900 K": 190}, "c": {"600 K": 49, "900 K": 40}}, "undoped_conductivity_over_relaxation_time_1e18_per_ohm_m_s": {"600 K": 0.0053, "900 K": 0.11}, "undoped_conductivity_over_relaxation_time_by_axis_1e18_per_ohm_m_s": {"a": {"600 K": 0.0061, "900 K": 0.13}, "c": {"600 K": 0.0038, "900 K": 0.078}}, "undoped_carriers_of_each_sign_per_cm3": {"600 K": 2.5e+16, "900 K": 5.8e+17}, "fermi_level_below_the_valence_band_top_eV": {"300 K": [-0.03, 0.05, 0.24, null], "600 K": [-0.12, 0.01, 0.23, null], "900 K": [-0.22, -0.05, 0.2, null]}, "conductivity_mass_in_electron_masses": {"300 K": [0.17, 0.18, 0.22, null], "600 K": [0.19, 0.19, 0.23, null], "900 K": [0.21, 0.21, 0.25, null]}, "seebeck_mass_in_electron_masses": {"300 K": [0.27, 0.28, 0.31, null], "600 K": [0.29, 0.29, 0.34, null], "900 K": [0.31, 0.32, 0.38, null]}, "highest_power_factor_over_relaxation_time_1e10_W_per_m_K2_s": {"300 K": 3.6, "600 K": 14, "900 K": 32}, "doping_at_that_power_factor_per_cm3": {"300 K": 4e+20, "600 K": 5e+20, "900 K": 5e+20}, "seebeck_coefficient_at_that_power_factor_microvolt_per_K": {"300 K": 30, "600 K": 57, "900 K": 84}, "with_a_coefficient_of_at_least_100_microvolt_per_K": {"highest_power_factor_over_relaxation_time_1e10_W_per_m_K2_s": {"300 K": 3.4, "600 K": 9.8, "900 K": 26}, "doping_at_that_power_factor_per_cm3": {"300 K": 1e+19, "600 K": 5e+19, "900 K": 3e+20}, "seebeck_coefficient_at_that_power_factor_microvolt_per_K": {"300 K": 128, "600 K": 126, "900 K": 101}}, "gap_of_these_bands_eV": 0.75}, "structure": {"cell": {"a": 2.901, "c": 10.239}, "sites": [["Ta", "4a", 0, 0, 0], ["N", "4a", 0, 0, 0.4185]], "relaxed_in": "r²SCAN", "starting_structure": "a calculated one from the Alexandria database"}, "ground_state": {"method": "r²SCAN", "program": "dft", "energy_above_hull_meV_per_atom": 60, "magnetic_order": "none"}, "notes_on_the_results": {"notes": ["The bands are r²SCAN's, corrected by a fit to HSE06's own levels at 68 k-points. Near the edges the fit misses a point that is left out of it by about 2 meV, on average.", "The bands have a gap of 0.75 eV, against a gap of 0.53 eV in r²SCAN with spin–orbit coupling.", "Within 0.3 eV of their top, the valence bands have maxima at a point near k = (0.32, 0, 1) (4 valleys, in one spin–orbit branch). Here k is in the reciprocal axes of the conventional cell. Valleys with a barrier of under 15 meV between them count as one. Where the coupling parts the spins, a valley that is named for a point may lie beside it.", "The undoped crystal's own electrons and holes change the coefficient by 10 μV/K or more up to 10¹⁸ per cm³ at 900 K, and the second set's often at heavier doping and lower temperature too. Those values hang on the gap, and on giving electrons and holes the same relaxation time.", "The undoped values hang on the gap, and the coefficient above all on the assumption that electrons and holes have the same relaxation time. At 600 K they hold only for a perfect crystal, since a real one's defects can outnumber so few carriers. At 300 K the gap is too wide for the sums to give them.", "A null Seebeck coefficient at one doping is where the Fermi level would lie over 0.5 eV beyond the gap, which wasn't calculated.", "The highest power factor is sought among the dopings of 10¹⁷ to 10²¹ per cm³ that give the coefficient the carriers' own sign, and leave the Fermi level within 0.5 eV of the gap. At 300, 600 and 900 K it is still rising at one of those limits. At 300, 600 and 900 K its coefficient is under 100 μV/K in size, so the carriers' own conduction of heat would leave a poor thermoelectric.", "The remaining notes are on the crystal's structure and ground state.", "The crystal lies 60 meV per atom above another structure of this formula, a measured one (COD 2106407) in space group P-62m.", "At its size, the gap in r²SCAN is typically 20 to 40% too narrow, by our tests, and can be under half the real one."]}, "run_times": {"this_property": ["r²SCAN+SOC single point with band energies, 6 runs (4 atoms, 400 k-points): from 12 s (bands at 10 k-points) to 23 s (bands at 30 k-points) on 4 vCPUs (Intel Xeon), summing to 1.7 min.", "r²SCAN+SOC single point with band energies, 2 runs (4 atoms, 400 k-points): 9 s (bands at 257 k-points) and 13 s (bands at 261 k-points) on 16 vCPUs (Intel Xeon).", "Gaussian-process model of a hybrid's correction to the bands, 3 runs: 2 s each on 4 vCPUs (AMD EPYC), summing to 6 s.", "HSE06+SOC single point with band energies, 2 runs (4 atoms, 147 k-points, light settings): 34 s (bands at 20 k-points) and 53 s (bands at 28 k-points) on 16 vCPUs (Intel Xeon).", "BoltzTraP2, band interpolation and Boltzmann transport (4 atoms, 8 bands, 626 irreducible k-points): 52 s on 4 vCPUs (AMD EPYC).", "BoltzTraP2, band interpolation and search for valleys (4 atoms, 8 bands, 626 irreducible k-points): 46 s on 4 vCPUs (AMD EPYC).", "Together these used 43 vCPU-minutes."]}}